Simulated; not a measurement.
{"formula": "CsThTe2Br", "space_group": "P2_1/m", "property": "band gap", "method": {"name": "HSE06, without phonons or spin–orbit coupling, but for the values that name the coupling", "program": "dft", "known_error": "In our tests on 150 semiconductors to which it gave 1 to 4 eV, HSE06 missed the measured gap by 0.3 eV on average, and was up to about 1 eV too narrow in ionic ones."}, "notes": ["The change that spin–orbit coupling makes to the gap is from HSE06 made self-consistent with it.", "In our tests on 16 gaps under 4 eV, HSE06 with the coupling was 0.2 eV narrower than measured on average, and it can be 1 eV narrower in an ionic crystal.", "Coordinates of k are in the reciprocal axes of the conventional cell."], "caution": "The crystal's structure or ground state is in some doubt; see the notes after the results.", "values": {"band_gap_eV": 2.18, "gap_type": "indirect", "valence_top_at": "zone-boundary point k = (0.5, 0, −0.5)", "conduction_bottom_at": "Γ", "least_direct_gap_eV": 2.38, "least_direct_gap_at": "Γ", "band_gap_with_spin_orbit_eV": 2.08, "gap_type_with_spin_orbit": "indirect, but nearly direct", "least_direct_gap_with_spin_orbit_eV": 2.1}, "structure": {"cell": {"a": 9.989, "b": 4.578, "c": 9.903, "beta": 107.45}, "sites": [["Cs", "2e", 0.2077, 0.25, 0.2954], ["Th", "2e", 0.3496, 0.25, 0.8084], ["Te", "2e", 0.6114, 0.25, 0.3825], ["Te", "2e", 0.6777, 0.25, 0.9753], ["Br", "2e", 0.0558, 0.25, 0.6818]], "relaxed_in": "r²SCAN+rVV10", "starting_structure": "a calculated one from the Alexandria database"}, "ground_state": {"method": "r²SCAN+rVV10", "program": "dft", "energy_above_hull_meV_per_atom": 48, "band_gap_eV": 1.88, "band_gap_with_spin_orbit_eV": 1.8, "magnetic_order": "none"}, "notes_on_the_results": {"notes": ["The remaining notes are on the crystal's structure and ground state.", "The crystal's relaxation moved far from the starting structure."]}, "run_times": {"this_property": ["HSE06 single point with band energies, 2 runs (10 atoms): 23 s (12 k-points, bands at 1 k-point) and 38 s (30 k-points, bands at 9 k-points) on 16 vCPUs (Intel Xeon).", "HSE06+SOC single point with band energies (10 atoms, 12 k-points, bands at 1 k-point): 40 s on 16 vCPUs (AMD EPYC).", "Together these used 27 vCPU-minutes."]}}